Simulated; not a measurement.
{"formula": "Li2La3CmSb2O12", "space_group": "P1", "property": "refractive index and optical absorption", "method": {"name": "r²SCAN by independent particles, moved to HSE06's gap, without excitons, local fields, phonons or spin–orbit coupling", "program": "dft", "known_error": "We have no test on magnets, and in our tests on 54 other crystals with direct gaps over 1.2 eV, it missed the refractive index measured below the gap by 3% on average."}, "notes": ["Spin–orbit coupling, which is left out, narrows the band gap by an estimated 0.64 eV, and may move the onsets by as much.", "The onsets share the error of HSE06's gap. We have no test on such magnets, and in our tests on four magnetic dioxides of actinides HSE06 missed the measured gap by 0.3 eV on average.", "The remaining notes are on the crystal's structure and ground state.", "Nearly all the compounds of Cm from which the hull is built are copies of like elements' compounds, so a missing competing phase is likelier than usual.", "The gap in r²SCAN is typically 20 to 30% too narrow, by our tests.", "With spin–orbit coupling a gap in r²SCAN is usually too narrow, so it needn't be nearer the real one than the gap without.", "r²SCAN can choose the wrong magnetic order, or give one to a crystal that really has none."], "caution": "The crystal's structure or ground state is in some doubt; see the notes after the results.", "structure": {"cell": {"a": 5.59, "b": 5.75, "c": 7.955, "alpha": 90.01, "beta": 90.41, "gamma": 90.24}, "sites": [["Li", "1a", 0, 0, 0], ["Li", "1a", 0.49, 0.4997, 0.507], ["La", "1a", 0.0062, 0.5514, 0.2531], ["La", "1a", 0.4838, 0.0487, 0.2531], ["La", "1a", 0.9818, 0.4528, 0.7553], ["Cm", "1a", 0.5106, 0.9452, 0.7509], ["Sb", "1a", -0.0026, 0.003, 0.5063], ["Sb", "1a", 0.4915, 0.5014, 1.0015], ["O", "1a", 0.1009, 0.0306, 0.7447], ["O", "1a", 0.1855, 0.2881, 0.4541], ["O", "1a", 0.204, 0.31, 0.0474], ["O", "1a", 0.281, 0.8084, 0.4594], ["O", "1a", 0.3003, 0.7844, 0.0534], ["O", "1a", 0.4033, 0.5383, 0.7615], ["O", "1a", 0.584, 0.4728, 0.2423], ["O", "1a", 0.6777, 0.2156, 0.9486], ["O", "1a", 0.7103, 0.1932, 0.556], ["O", "1a", 0.7752, 0.7, 0.9568], ["O", "1a", 0.8006, 0.7226, 0.5573], ["O", "1a", 0.9054, 0.9761, 0.2652]], "relaxed_in": "r²SCAN", "starting_structure": "a guess, made by putting other elements into another crystal's structure, with its cell estimated from like compounds, by learned potentials and a fit to DFT's volumes"}, "values": {"refractive_index_at_long_wavelengths": 1.97, "electronic_permittivity": 3.87, "refractive_index_at_589_nm": 2.0, "refractive_index_at_589_nm_by_polarisation": {"at 13° from c": 1.98, "at 6° from b": 2.0, "at 13° from a": 2.01}, "birefringence_at_long_wavelengths": 0.027, "birefringence_at_589_nm": 0.028, "abbe_number": 48, "onset_of_direct_absorption_at_1_per_μm_eV": 6.17, "onset_above_band_gap_eV": 0.5, "onset_of_direct_absorption_at_10_per_μm_eV": 6.49, "direct_absorption_at_589_nm_per_μm": 0, "efficiency_of_an_ideal_solar_cell_0.5_μm_thick_by_direct_absorption_percent": 0.0}, "ground_state": {"method": "r²SCAN", "program": "dft", "energy_above_hull_meV_per_atom": 3, "magnetic_order": "ferromagnetic", "kind_of_order_is_decided_in_this_method": false}, "notes_on_the_results": {"notes": ["Every transition is moved up by 1.41 eV, which makes the least direct gap 5.80 eV, as in HSE06. The band gap in HSE06 is 5.67 eV, and without phonons nothing is absorbed between the two.", "The transition across r²SCAN's least direct gap, at Γ, is weak: its Kane energy 2|p|²/m is 0.18 eV, as a mean over polarisations. The first transition at that point whose mean Kane energy is 1 eV or more lies 0.67 eV higher.", "Direct absorption that is under 1 per μm, but can still matter in a thick piece, begins at the least direct gap of 5.80 eV.", "Some polarisation reaches 1 per μm at 6.09 eV, and at 6.24 eV all of them do, a spread of 0.15 eV. The first polarisation lies at 40° from b and the last at 15° from c, 83° apart.", "Up to 13 eV, the mean ε₂, smoothed by 0.1 eV, has a peak of 6.4 at 10.6 eV.", "In a magnet one shift for all transitions is crude, and those within an ion's own shell, which colour many such crystals, are missing. If p, d or f levels of Cm and Sb form a band edge, spin–orbit coupling mixes them, which can brighten a weak or forbidden transition, though not one that parity forbids, and can shrink the spread between polarisations. r²SCAN misplaces the f levels of La and Cm, so the transitions from or to them are unreliable.", "The remaining notes are on the crystal's structure and ground state.", "The magnetic order is undecided, since the lowest states are too close to rank with confidence.", "The gap depends on the order: in r²SCAN and on the same k-points, another state, with opposed spins and no net moment, has a gap that is 0.07 eV wider."]}, "run_times": {"this_property": ["HSE06 single point with band energies (20 atoms, 24 k-points, bands at 5 k-points, spin-polarised): 6.2 min on 16 vCPUs (Intel Xeon).", "r²SCAN single point with independent-particle optics, 2 runs (20 atoms, 160 k-points, spin-polarised): 3.7 min (1 k-point for the optics, 82 empty bands) and 24 min (105 empty bands, k·p interpolation between the k-points) on 16 vCPUs (Intel Xeon).", "Together these used 9.0 vCPU-hours."]}}